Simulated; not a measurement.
{"formula": "Ba3Yb2O5Cl2", "space_group": "I4/mmm", "property": "refractive index and optical absorption", "method": {"name": "r²SCAN by independent particles, moved to HSE06's gap, without excitons, local fields, phonons or spin–orbit coupling", "program": "dft", "known_error": "We have no test on compounds of ytterbium, and in our tests on 54 other crystals with direct gaps over 1.2 eV, it missed the refractive index measured below the gap by 3% on average."}, "notes": ["Spin–orbit coupling, which is left out, splits a partly filled f shell, and may change the gap and this spectrum markedly.", "The onsets share the error of HSE06's gap. We have no test on such magnets, and in our tests on 44 magnetic insulators of 3d metals HSE06 missed the measured gap by 0.7 eV on average.", "The remaining notes are on the crystal's structure and ground state.", "r²SCAN binds trivalent Yb too weakly, by about 0.6 eV for each Yb atom beyond its usual error, and divalent YbCl₂ by 0.4, in our tests against measurement. It also puts Yb's filled 4f levels too high, which narrows the gap of a compound of divalent Yb or closes it.", "Beside the open 4f shell of trivalent Ce, Eu or Yb, the gap in r²SCAN usually opens at the 4f levels, and was 4 to 8 times too narrow in our tests on five oxides.", "With spin–orbit coupling a gap in r²SCAN is usually too narrow, so it needn't be nearer the real one than the gap without.", "r²SCAN can choose the wrong magnetic order, or give one to a crystal that really has none."], "caution": "Some of these results are doubtful; see the notes after them.", "structure": {"cell": {"a": 4.361, "c": 24.844}, "sites": [["Ba", "2a", 0, 0, 0], ["Ba", "4e", 0, 0, 0.1611], ["Yb", "4e", 0, 0, 0.4158], ["O", "2b", 0, 0, 0.5], ["O", "8g", 0, 0.5, 0.0949], ["Cl", "4e", 0, 0, 0.2954]], "relaxed_in": "r²SCAN", "starting_structure": "a calculated one from the Open Quantum Materials Database"}, "values": {"refractive_index_at_long_wavelengths": 1.76, "electronic_permittivity": 3.09, "refractive_index_at_589_nm": 1.77, "refractive_index_at_589_nm_by_polarisation": {"across c": 1.78, "along c": 1.77}, "birefringence_at_long_wavelengths": 0.009, "birefringence_at_589_nm": 0.011, "abbe_number": 69, "onset_of_direct_absorption_at_1_per_μm_eV": 4.98, "onset_above_band_gap_eV": 0.07, "onset_of_direct_absorption_at_10_per_μm_eV": 5.82, "direct_absorption_at_589_nm_per_μm": 0, "efficiency_of_an_ideal_solar_cell_0.5_μm_thick_by_direct_absorption_percent": 0.0}, "ground_state": {"method": "r²SCAN", "program": "dft", "energy_above_hull_meV_per_atom": 0, "magnetic_order": "antiferromagnetic", "kind_of_order_is_decided_in_this_method": false}, "notes_on_the_results": {"notes": ["The shift to HSE06's gap, of 4.01 eV, is probably set by d or f levels. It would then be false for the other transitions, and this spectrum far from the real one.", "Every transition is moved up by 4.01 eV, which makes the least direct gap 4.94 eV, as in HSE06. The band gap in HSE06 is 4.91 eV, and without phonons nothing is absorbed between the two.", "The transition across r²SCAN's least direct gap is forbidden or nearly so: its Kane energy 2|p|²/m is under 0.01 eV. No transition at that point up to 3.0 eV higher has a mean Kane energy of 1 eV.", "The polarisations' onsets lie close together: their spread, from where one reaches 1 per μm to where all do, is 0.05 eV.", "Up to 12 eV, the mean ε₂, smoothed by 0.1 eV, has peaks of 0.15 at 5.2 eV, 0.50 at 5.9 eV and 0.40 at 6.9 eV.", "The shift exceeds the gap that it corrects, so the strength of the absorption near the edge is uncertain. Where that absorption is strong, the index is uncertain too, even at long wavelengths. In a magnet one shift for all transitions is crude, and those within an ion's own shell, which colour many such crystals, are missing. Its magnetic order, with its orbitals, has less symmetry than the given structure, and so adds to any difference between polarisations. Domains, or warmth, would average that part out. r²SCAN misplaces the f levels of Yb, so the transitions from or to them are unreliable.", "The order of its spins splits polarisations that the given structure makes alike, so the spread of the onsets is unsure, and the birefringence may owe something to that order.", "The remaining notes are on the crystal's structure and ground state.", "The magnetic order is undecided, since the lowest states are too close to rank with confidence.", "The gap depends on the order: in r²SCAN and on the same k-points, another state, with a net moment of 2.0 μB per formula unit, has a gap that is 0.27 eV narrower.", "In its magnetic order, a distortion strains the crystal by up to 0.2%, which is averaged out in the structure that is given."]}, "run_times": {"this_property": ["HSE06 single point with band energies (24 atoms, 36 k-points, bands at 4 k-points, spin-polarised): 8.0 min on 32 vCPUs (AMD EPYC).", "r²SCAN single point with independent-particle optics, 2 runs (24 atoms, 72 k-points, spin-polarised): 3.2 min (1 k-point for the optics, 84 empty bands) and 35 min (141 empty bands, k·p interpolation between the k-points) on 16 vCPUs (AMD EPYC).", "Together these used 14 vCPU-hours."]}}